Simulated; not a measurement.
{"formula": "ScRu3Al2", "space_group": "Cmmm", "property": "relaxed structure and formation energy", "method": {"name": "r²SCAN", "program": "dft", "known_error": "On alloys and other crystals with few anions or none in our tests, it missed measured formation enthalpies by 0.05 eV per atom and volumes by 1.5% on average. Its competing phases and elements may have used one too. Put on one zero, their energies agreed within 0.13 meV per atom in nine of ten, but about one magnetic run in fifty ended in another state."}, "notes": ["A learned potential took the relaxation's first steps, and DFT finished it. No distortion of lower symmetry was looked for, except any that an order of spins or orbitals brings, so the crystal may be unstable against one.", "The hull is built from a list of measured and predicted phases of these elements, in the same method. Most of those were relaxed by a learned potential and then loosely by DFT, which in a few left the potential's cell as it was.", "In our tests the cohesive energies of 22 transition metals missed by 0.4 eV per atom on average, and a compound carries its elements' errors in proportion.", "The states at the Fermi level are averaged over about 0.1 eV.", "A label such as Ru1 counts that element's sites, in the structure's order.", "The formation energy is relative to hcp Sc (ferromagnetic in r²SCAN, unlike the real metal; the moments lower it by about 40 meV per atom), hcp Ru and fcc Al.", "Our list of phases has no other structure of this formula, so none was compared."], "caution": "Some of these results are doubtful; see the notes after them.", "values": {"formation_energy_eV_per_atom": -0.652, "energy_above_hull_meV_per_atom": 9, "cohesive_energy_eV_per_atom": 5.67, "band_gap_eV": 0.0, "states_at_fermi_level_per_eV_per_atom": 0.83, "unenhanced_sommerfeld_coefficient_mJ_per_K2_per_mol_of_atoms": 1.95, "density_g_per_cm3": 7.78, "volume_Å3_per_atom": 14.31, "magnetic_order": "ferromagnetic", "kind_of_order_is_decided_in_this_method": false, "net_moment_μB_per_formula_unit": 0.46, "dimensions_of_bonding": 3, "is_polar": false, "nearest_neighbours_Å": {"Ru–Al": 2.57, "Sc–Ru": 2.65}, "neighbours": {"Sc": "8 Ru (4 at 2.65 and 4 at 2.76 Å), 4 Al at 3.01 Å and 2 Sc at 3.09 Å", "Ru1": "4 Al at 2.61 Å, 4 Sc at 2.65 Å and 6 Ru (2 at 3.09 and 4 at 3.14 Å)", "Ru2": "6 Al (2 at 2.57 and 4 at 2.65 Å), 2 Sc at 2.76 Å and 6 Ru (2 at 2.85, 2 at 3.09 and 2 at 3.14 Å)", "Al": "8 Ru (2 at 2.57, 2 at 2.61 and 4 at 2.65 Å) and 2 Sc at 3.01 Å"}, "shortest_distances_of_other_pairs_Å": {"Al–Al": 3.09}, "lowest_mixture_of_other_formulas": [{"formula": "RuAl", "space_group": "Pm-3m", "share_of_atoms": 0.667, "formation_energy_eV_per_atom": -0.712, "structure_is_from": "the Materials Project"}, {"formula": "ScRu", "space_group": "Pm-3m", "share_of_atoms": 0.333, "formation_energy_eV_per_atom": -0.559, "structure_is_from": "the Materials Project"}], "energy_above_that_mixture_meV_per_atom": 9}, "structure": {"cell": {"a": 4.302, "b": 12.923, "c": 3.088}, "sites": [["Sc", "2a", 0, 0, 0], ["Ru", "2c", 0.5, 0, 0.5], ["Ru", "4j", 0, 0.1775, 0.5], ["Al", "4i", 0, 0.3367, 0]], "relaxed_in": "r²SCAN", "before_relaxation": {"source": "a calculated one from the Alexandria database", "space_group": "Cmmm", "cell": {"a": 4.332, "b": 13.041, "c": 3.103}, "sites": [["Sc", "2a", 0, 0, 0], ["Ru", "2c", 0.5, 0, 0.5], ["Ru", "4j", 0, 0.1781, 0.5], ["Al", "4i", 0, 0.338, 0]]}}, "notes_on_the_results": {"notes": ["The relaxed crystal is itself among the listed phases, one from Alexandria.", "The magnetic order is undecided, since the lowest states are too close to rank with confidence. DFT often gives a metal weak moments that the real one lacks, so this one's may not be real."]}, "run_times": {"relaxation_and_ground_state": ["The learned potential PET-MAD, first guess at the structure, which DFT may not use (6 atoms): 12 s on 4 vCPUs (AMD EPYC).", "r²SCAN single point, 12 runs: from 9 s (6 atoms, 96 k-points, spin-polarised) to 74 s (12 atoms, 192 k-points, spin-polarised, light settings) on 4 vCPUs (AMD EPYC), summing to 7.4 min.", "r²SCAN single point, 4 runs (12 atoms, 192 k-points, spin-polarised, light settings): 9 to 13 s each on 16 vCPUs (AMD EPYC), summing to 43 s.", "r²SCAN relaxation, 3 runs (6 atoms): from 9 s (1,080 k-points, 4 steps) to 22 s (1,080 k-points, spin-polarised, 5 steps) on 16 vCPUs (AMD EPYC), summing to 45 s.", "r²SCAN single point with band energies (6 atoms, 1,080 k-points, bands at 406 k-points, spin-polarised): 21 s on 16 vCPUs (AMD EPYC).", "Together these used 60 vCPU-minutes."]}}